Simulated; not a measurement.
{"formula": "MnPt3Te8", "space_group": "R-3m", "property": "magnetic ground state among collinear orders", "method": {"name": "r²SCAN+rVV10", "program": "dft", "known_error": "On metals of V to Ni other than oxides and halides in our tests, it told rightly whether a magnet has a net moment or is an antiferromagnet in 82 of 96, made strong magnets' net moments 14% too large on average, and gave moments to 13 of 22 that have no magnetic order. Its competing phases and elements may have used any of our builds. Put on one zero, their energies agreed within 0.13 meV per atom in nine of ten, but about one magnetic run in fifty ended in another state."}, "notes": ["The moments are spins alone, and a site's is that within a sphere whose radius is about 0.4 of its atom's shortest bond.", "A label such as Te2 counts that element's sites, in the structure's order.", "The values with spin–orbit coupling rest on a further run, with no atom moved and the spins started along c. All the others leave it out.", "The polarisation is averaged over about 0.1 eV.", "Moments that are too large can reverse the polarisation's sign, as they do in iron.", "In our tests, without rVV10, r²SCAN made most magnetic metals' net moments too large, a few by over half. A weak moment can be several times too large, and even a large one may not be real."], "caution": "Some of these results are doubtful; see the notes after them.", "structure": {"cell": {"a": 7.913, "c": 18.112}, "sites": [["Mn", "3a", 0, 0, 0], ["Pt", "9e", 0.5, 0, 0], ["Te", "6c", 0, 0, 0.2562], ["Te", "18h", 0.1646, 0.8354, 0.5869]], "relaxed_in": "r²SCAN+rVV10", "starting_structure": "a calculated one from the Alexandria database"}, "values": {"magnetic_order": "ferromagnetic", "kind_of_order_is_decided_in_this_method": true, "net_moment_μB_per_formula_unit": 3.25, "magnetisation_T": 0.12, "site_moments_μB": {"Mn": 3.67, "Te2": -0.06}, "spin_polarisation_at_fermi_level_percent": 25, "with_spin_orbit": {"sizes_of_spin_moments_μB": {"Mn": 3.71}, "net_spin_moment_μB_per_formula_unit": 3.37}, "without_it_on_the_same_k_points": {"sizes_of_spin_moments_μB": {"Mn": 3.67}, "net_spin_moment_μB_per_formula_unit": 3.22}, "list_of_orders": [{"order": "parallel spins", "energy_meV_per_magnetic_atom": 0}, {"order": "spins opposed in 1/3 of the Mn–Mn pairs at 7.57 Å", "energy_meV_per_magnetic_atom": 14.7}, {"order": "spins opposed in 2/3 of the Mn–Mn pairs at 7.57 Å", "energy_meV_per_magnetic_atom": 15.5}, {"order": "spins opposed in half of the Mn–Mn pairs at 7.57 Å", "energy_meV_per_magnetic_atom": 15.7}, {"order": "spins opposed in all of the Mn–Mn pairs at 7.57 Å", "energy_meV_per_magnetic_atom": 27}]}, "ground_state": {"method": "r²SCAN+rVV10", "program": "dft", "energy_above_hull_meV_per_atom": 42}, "notes_on_the_results": {"notes": ["By their coarse meshes of k-points, the list's energies can be several meV off.", "The crystal's relaxation began in space group C2/m with 12 atoms in the primitive cell, and ended within 0.03 Å of the higher symmetry of space group R-3m.", "This is the lowest state found from five collinear starts. The list's distances and energies, per Mn, are from rougher runs with fewer k-points, on the structure relaxed from parallel spins. With the two compared states relaxed and with the full k-points, the best other state (spins opposed in 2/3 of the pairs at 7.57 Å) lies 13.4 meV per Mn higher.", "Spin–orbit coupling takes the ground state's density of states at the Fermi level from 0.27 to 0.32 per eV per atom."]}}